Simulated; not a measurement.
{"film": "amorphous Ga–Zn oxide (Ga:Zn = 1:5)", "defect": "an oxygen vacancy", "method": "Plane-wave PAW DFT in VASP 6.6.1, with the potentials In_d, Ga_d_GW, Zn, O and H, at 450 eV, in a periodic amorphous cell of about 72 metal atoms, made self-consistent at the one k-point (¼, ¼, ¼). Each run begins with a rough one in PBEsol, which in a charged cell gives a BRMIX warning, as it starts from neutral atoms. Every run is a single point at a structure that r²SCAN relaxed in our DFT code, in a cell that a learned potential had quenched. A defect's structure is a minimum from a search about one site. It needn't be the lowest there, nor its charge the stable one. The cell has one defect for about 100 O, and a uniform background cancels any charge. Its O are matched to the perfect film's by the least movement, which also names any vacant site, and a distance from the defect is from the nearest of that site and its H. r²SCAN and LAK are meta-GGAs, and HSE06 is a screened hybrid. A shift is a core electron's binding energy, as XPS sees it, less its element's mean in the perfect cell. An initial-state shift has no hole, and is that of the depth of r²SCAN's 1s level, for the metals too. A shift with the hole comes from the cost in total energy of taking an electron from one atom's O 1s, In 3d, Ga 2p or Zn 2p shell and out of the cell, while the valence electrons relax, without spin, and the atoms and the other core electrons are held. That cost less the 1s level's depth is set against its mean over eight O, or two atoms of that metal, drawn at random from the perfect cell, and the difference is added to the initial-state shift. A defect's cell is aligned with the perfect one on the levels of the half of the atoms that lie furthest from the defect. The atoms described are any hydroxyl's O, the nearest metal to any H on metal and, where electrons are trapped, the nearby metal or pair of metals whose spheres gain most s electrons in r²SCAN. Beside an H, those must also match the metals that hold the electrons in our DFT code. If that leaves no O or no metal, the most changed one is added, which is that within 4 Å whose 1s level the defect moves most, up or down. In, Ga and Zn count as bonded to O within 2.65, 2.35 and 2.5 Å, and to H within 2.45, 2.2 and 2.25, and H to O within 1.3.", "film's_making": "The film is modelled by 7 cubic, periodic and stoichiometric cells of 150 atoms, with no surface and no hydrogen of their own. A learned potential cooled each from a melt, at 30 K/ps from 1,900 to 700 K, at no pressure. Most compositions were cooled more slowly, but those like this one then tend to crystallise. 1 more of this film's cells was dropped for beginning to crystallise. r²SCAN relaxed the cells to zero pressure, though a cube keeps a shear stress of about 1 GPa, and aged them: it put a vacancy (neutral, and +2) or a proton at each O, or a hydride beside each metal atom, relaxed, undid that and relaxed again, and kept any form that was over 0.04 eV lower with no O–O or metal–metal bond. A wider search can still find lower ones. A sputtered or ALD film isn't made so, and its structure may differ.", "known_errors": "An initial-state shift can have the wrong sign beside a defect: in our first 450 or so defects, r²SCAN's hole added 0.4 to 1.0 eV at a hydroxyl, and took 0.3 to 1.0 eV from a metal with trapped electrons, 0.2 ± 0.1 from a hydride's metal and 0.1 ± 0.2 from an O beside a vacancy. Beside a charged defect that was alone, with no free carriers, the shifts would be roughly 0.2 eV higher for each positive charge and lower for each negative one, which can be 100% of them, and that isn't added. The few drawn atoms leave the zero of the shifts with a hole unsure by about 0.04 eV, or 8% of a shift of 0.5 eV. In five defects' cells, a cutoff of 600 eV or four k-points moved r²SCAN's shifts by at most 0.01 eV, or 2% of their mean size. Between gases, such shifts were within about 5% of those of PySCF with all electrons, though each metal had only two or three gases. No larger cell was tried, and no second code has repeated a film.", "lab_check": "Against hydroxyls' measured O 1s shifts in eight crystalline hydroxides and oxyhydroxides, r²SCAN's were 14% (0.16 eV) off on average, mostly too small, which passes our bar of 25%. LAK's and HSE06's were 12% off. In amorphous InGaZnO₄, ZnGa₂O₄ and ZnAl₂O₄, seven separations of O 1s from a metal's line, less the same in that metal's own oxide, were 92% (0.23 eV) off in r²SCAN, which misses that bar, though the sources themselves scatter by 0.1 to 0.3 eV. The shifts of metal–metal bonds in GaSe and InSe had the right sign and were 33% too small, but are too few for a test. No shift at a vacancy or a hydride was checked.", "series": "XPS shifts: oxygen vacancies in amorphous Ga–Zn oxide (Ga:Zn = 1:5)", "cell": {"name": "cell 1, site 86", "atoms_with_no_defect": "Ga12 Zn60 O78", "side_Å": 12.43, "film's_density_g/cm³": 5.27}, "charge": "+2", "metals_about_the_vacant_site_in_the_perfect_film": "GaZn3", "atoms_within_4_Å_of_the_defect_or_described_below,_by_their_numbers_in_this_cell,_xyz_in_Å": "the vacant site: 0.00 0.00 0.00; Zn 62: 0.43 1.05 -1.95; Zn 64: -1.75 1.65 0.22; O 88: -0.98 -1.80 1.48; O 102: -0.40 2.41 -0.92; O 95: -2.64 0.07 -0.14; Ga 0: -2.08 -1.66 0.03; O 82: 1.11 -2.36 -0.65; Zn 28: 2.30 -1.32 0.45; Zn 54: 0.01 -2.19 -2.32; O 127: 0.40 -0.46 -3.14; O 148: 2.02 2.30 1.04; O 99: 2.37 1.04 -1.98; O 119: -1.83 -2.32 -1.64; Zn 18: 3.22 1.38 -0.25; Zn 43: 0.15 -3.40 1.02; O 108: 1.88 -2.31 2.03; O 77: 1.01 0.17 3.53; Zn 26: 0.82 3.63 0.24; Zn 27: 1.85 1.84 2.87; O 110: 3.85 -0.28 0.55; O 73: -2.60 2.54 1.64", "about_this_form": ["A wider search in r²SCAN has since found a lower form at this site and charge."], "atoms": [{"line": "O 1s of atom 102", "is": "the most changed O within 4 Å", "neighbours_(and_how_many_O_each_metal_has)": "Zn at 1.90 Å (3 O), Zn at 1.92 Å (3 O), Zn at 1.97 Å (4 O), Zn at 2.08 Å (4 O)", "from_the_defect_Å": 2.61, "in_the_perfect_film": "Zn at 1.89 Å (4 O), Zn at 1.96 Å (4 O), Zn at 1.99 Å (4 O), Zn at 2.00 Å (4 O)", "moved_from_there_Å": 0.15, "initial-state_shift_in_r²SCAN_eV": 1.43, "of_which_the_change_from_the_perfect_film_eV": 0.87, "shift_with_the_hole_eV": {"r²SCAN": 1.28, "LAK": 1.29, "HSE06": 1.34}}, {"line": "Zn 2p of atom 62", "is": "the most changed metal within 4 Å", "neighbours": "O at 1.90, 1.92 and 1.94 Å; nearest metal Zn at 2.91 Å", "from_the_defect_Å": 2.26, "in_the_perfect_film": "O at 1.94, 1.99, 2.00 and 2.01 Å; nearest metal Zn at 2.86 Å", "moved_from_there_Å": 0.28, "initial-state_shift_in_r²SCAN_eV": 1.31, "of_which_the_change_from_the_perfect_film_eV": 1.15, "shift_with_the_hole_eV": {"r²SCAN": 1.27, "LAK": 1.27, "HSE06": 1.36}}], "other_atoms_within_4_Å": {"columns": "the atom (and its neighbours), its distance from the defect in Å, its initial-state shift in r²SCAN, and the change in that from the perfect film, in eV", "rows": ["Zn 64 (3 O, was 4 O) 2.42 0.96 0.36", "O 88 (Ga2Zn) 2.53 0.12 0.11", "O 95 (GaZn2, was GaZn3) 2.64 0.17 -0.06", "Ga 0 (4 O) 2.66 0.30 0.27", "O 82 (Zn4) 2.69 0.13 0.36", "Zn 28 (3 O, was 4 O) 2.69 0.80 1.09", "Zn 54 (4 O) 3.19 -0.05 0.10", "O 127 (Zn4) 3.20 0.42 0.32", "O 148 (Zn4) 3.23 -0.04 0.16", "O 99 (Zn4) 3.26 0.24 0.37", "O 119 (Ga2Zn) 3.38 0.47 0.28", "Zn 18 (4 O) 3.51 -0.22 0.26", "Zn 43 (5 O, was 4 O) 3.55 -0.09 0.30", "O 108 (GaZn3, was GaZn2) 3.61 0.02 0.42", "O 77 (GaZn2) 3.67 -0.09 0.03", "Zn 26 (4 O) 3.73 0.35 0.24", "Zn 27 (4 O) 3.88 -0.01 -0.01", "O 110 (Zn4, was Zn3) 3.90 0.11 0.83", "O 73 (Zn4) 3.98 0.42 0.12"]}, "initial-state_shifts_in_r²SCAN_of_the_cell's_77_O": {"mean_change_from_the_perfect_film_of_the_12_within_4_Å_eV": 0.32, "greatest_eV": {"here": 1.43, "at_the_same_sites_in_the_perfect_film": 1.13}, "number_over_+0.8_eV": {"here": 2, "at_the_same_sites_in_the_perfect_film": 1}}, "rough_addition_to_the_shifts_beside_the_defect_if_it_were_alone,_with_no_background_or_free_carriers,_as_a_point_charge_in_the_film's_calculated_static_permittivity_eV": 0.48, "mean_seconds_for_one_hole_on_16_vCPUs,_with_the_last_two_starting_from_r²SCAN's_orbitals": {"the start in PBEsol": 214, "r²SCAN": 178, "LAK": 239, "HSE06": 2070}, "run_times": ["r²SCAN ground state, with core levels and field gradients, in VASP, 2 runs (149 to 150 atoms): 291 to 417 s each on 16 vCPUs (AMD EPYC, Intel Xeon).", "single points with a core hole in r²SCAN, then LAK, then HSE06, in VASP, 2 runs (149 atoms): 2,485 to 2,919 s each on 16 vCPUs (Intel Xeon).", "LAK ground state, with core levels and field gradients, in VASP (149 atoms): 364 s on 16 vCPUs (AMD EPYC).", "HSE06 ground state, with core levels and field gradients, in VASP (149 atoms): 1,860 s on 16 vCPUs (Intel Xeon)."]}